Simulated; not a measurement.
{"formula": "Fe3NiP4", "space_group": "Pm", "property": "electric field gradients and quadrupole couplings", "method": {"name": "r²SCAN", "program": "our DFT code", "known_error": "In our tests on 74 crystals, none a known magnet or with a U, 83 quadrupole couplings lay typically 10% from the measured ones, but small ones can be far off, and in four salts with nearly degenerate d orbitals Fe's Mössbauer splittings were mostly 1.6 to 3 times too large."}, "notes": ["The gradients are for atoms at rest. Vzz is the tensor's principal value of largest size. A coupling is the size of eQVzz/h, for the isotope's tabulated quadrupole moment Q (Stone, IAEA, INDC(NDS)-0833, 2021). A site's number counts its element's sites in the structure's order.", "The gradient at Ni is less sure than the known error says. In our repeats of gradients over 0.3 × 10²¹ V/m² that passed our other checks, our DFT code's and VASP's sizes differed by over a quarter at 17 of 48 sites of Ni and 12 of 44 of Ir, against 4% of all others.", "The gradients are those of the magnetic state, whose order, uneven filling of the orbitals or slight distortion can give a site a gradient or an asymmetry that the structure's symmetry forbids. Where it makes a site's atoms differ, the largest is given. An NQR line leaves out the hyperfine field of that order, which would split it.", "The remaining notes are on the crystal's structure and ground state.", "r²SCAN puts the magnetic metals Cr, Fe and Co too low in energy beside many of their compounds, so one that has been made can seem unstable, most of all where that element is among its competing phases.", "r²SCAN can give a metal moments that are too large, or that the real one lacks, and can choose the wrong order."], "caution": "Some of these results are doubtful; see the notes after them.", "values": {"sites": {"Fe1": {"Vzz_1e21_V_per_m2": 3.7, "asymmetry": 0.87}, "Fe2": {"Vzz_1e21_V_per_m2": 3.32, "asymmetry": 0.89}, "Fe3": {"Vzz_1e21_V_per_m2": -3.52, "asymmetry": 0.89}, "Ni": {"Vzz_1e21_V_per_m2": -1.57, "asymmetry": 0.69, "Vzz_axis": "at 26° to its shortest bond (to P)", "isotope": "61Ni", "quadrupole_coupling_size_MHz": 6.15, "highest_NQR_line_MHz": 3.31}, "P1": {"Vzz_1e21_V_per_m2": -6.26, "asymmetry": 0.38}, "P2": {"Vzz_1e21_V_per_m2": -3.8, "asymmetry": 0.1}, "P3": {"Vzz_1e21_V_per_m2": -4.57, "asymmetry": 0.8}, "P4": {"Vzz_1e21_V_per_m2": -3.34, "asymmetry": 0.68}}}, "structure": {"cell": {"a": 5.147, "b": 3.134, "c": 5.726, "beta": 89.98}, "sites": [["Fe", "1a", 0, 0, 0], ["Fe", "1a", 0.5012, 0, 0.8984], ["Fe", "1b", -0.0032, 0.5, 0.4015], ["Ni", "1b", 0.4972, 0.5, 0.4962], ["P", "1a", 0.1873, 0, 0.6309], ["P", "1a", 0.6941, 0, 0.2674], ["P", "1b", 0.2996, 0.5, 0.1232], ["P", "1b", 0.8082, 0.5, 0.7707]], "relaxed_in": "r²SCAN", "starting_structure": "a calculated one from the Materials Project"}, "ground_state": {"method": "r²SCAN", "program": "our DFT code", "energy_above_hull_meV_per_atom": 32, "magnetic_order": "ferrimagnetic"}, "notes_on_the_results": {"notes": ["By Löwdin's projections, Ni's d orbitals hold 8.83 electrons, and dxy + dx²−y² − (dxz + dyz)/2 − dz² is −0.01, with z along the axis of Vzz. These counts move charge from anions to cations, so they compare only between sites with like neighbours, and to about 0.03 electron. A positive imbalance makes Vzz more positive, but uneven p orbitals, which aren't counted, often outweigh it.", "At Fe1, Fe2, Fe3, P1, P2, P3 and P4, a coarser mesh of k-points may change the gradient by up to a quarter, or by 0.04 × 10²¹ V/m² where it is small.", "Where the asymmetry is near 1, Vzz's sign and axis say little."]}, "run_times": {"this_property": ["Our DFT code, r²SCAN single point with electric field gradients, 2 runs (8 atoms, spin-polarised): 2.5 min (1,920 k-points) and 4.6 min (4,032 k-points) on 16 vCPUs (AMD EPYC).", "Our DFT code, r²SCAN single point (8 atoms, 924 k-points, spin-polarised): 89 s on 16 vCPUs (AMD EPYC).", "Together these used 2.3 vCPU-hours."]}}